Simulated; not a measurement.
{"series": "Au through openings in monolayer GaSe", "what_changes": "the opening", "about": "These values are gathered from the members' own records, and the series may have further members that aren't given here. A pair of members is compared in the methods that have both. The methods disagree on it if two put it in opposite orders, each by more than any stated margin, and it's otherwise too close to tell if one is within that margin. Signs are counted likewise. A percentage is null where the mean size is within the margin. Agreement between methods doesn't show that they're right.", "quantities": [{"quantity": "the barrier for one neutral atom to pass through, from where it lands on the upper face (0 where it falls into the opening; a low one can hide a deep trap, as it leaves out the energy to get away), in eV", "methods_and_checks": ["Plane-wave PAW DFT in our DFT code, on a neutral, free-standing sheet. r²SCAN+rVV10 (in TaS₂ and NbS₂, rev-vdW-DF2) relaxed the minima and paths, which the learned potential PET-MAD-S 1.6 proposed, and the other functionals are single points at its structures. The barriers are unchecked, as we found no measured one for a metal's passage through a known opening. Against related measurements, mostly on supported sheets or bulk crystals, r²SCAN+rVV10 missed two of our marks. Taking a top under the free atom's energy plus 0.3 eV as passable, it gave 4 of 5 reported outcomes (3 of them inferred with DFT's help), but not the only one that was blocked, Au at bilayer silica. For K on graphene it gave a binding 46% (0.46 eV) stronger, and a height just over 7% lower, than those on graphite, against marks of 25% and 7%. It met our marks on 6 bond lengths in graphene's holes (1.2% off on average; 4 are EXAFS fits of N-doped carbon powders) and on adatoms' sites and magnetism (5 of 6 right, but not Co's site). The search can miss a lower path or minimum. A second one, with other random starts and twice the effort, moved 5 of 58 random cases' barriers by over 0.1 eV: one down by 0.4 eV (53%), and four up by 8 to 14%. Another learned potential led DFT to a barrier over 0.1 eV lower in 2 of 27 (by 4 to 5%), and to such a deeper minimum in 1 of 28 (by 7% of its binding). Cells about twice as large moved 10 barriers by 0.05 eV on average (1.5% of their mean, but 45% of the smallest), and their binding energies by up to 7%, though the cases that depend most on the k-mesh weren't among them. In 4 cases VASP, on the same structures, differed by up to 0.02 eV in the barrier (at most 8%) and up to 0.13 eV in the binding energy (29% of that one)."], "members": [{"member": "no defect", "note": "A trap lies on the path, out of which the atom has to climb about 1.4 eV in r²SCAN+rVV10, more than the barrier from above. The finer k-mesh moved r²SCAN+rVV10's barrier from 0.71 to 0.86 eV, so it probably depends on the cell's size too.", "r²SCAN+rVV10": 0.86, "HSE06+rVV10": 0.9, "rev-vdW-DF2": 0.92, "RPBE": 1.1}, {"member": "one Se vacancy in the upper face", "note": "The highest hop stays outside the sheet, on one face, so the crossing itself is easier than the barrier.", "r²SCAN+rVV10": 3.01, "HSE06+rVV10": 2.76, "rev-vdW-DF2": 2.5, "RPBE": 2.35}], "agreement": {"margin": 0.1, "all methods": {"on_each_member's_sign": {"agree": 2, "disagree": 0}, "on_each_pair's_order": {"agree": 1, "disagree": 0}}, "HSE06+rVV10 against r²SCAN+rVV10": {"on_each_member's_sign": {"agree": 2, "disagree": 0}, "on_each_pair's_order": {"agree": 1, "disagree": 0}, "mean_difference": -0.105, "mean_absolute_difference_as_percent_of_the_mean_size": 7.5, "mean_absolute_difference_in_changes_between_members_as_percent_of_their_mean_size": 13.5}, "rev-vdW-DF2 against r²SCAN+rVV10": {"on_each_member's_sign": {"agree": 2, "disagree": 0}, "on_each_pair's_order": {"agree": 1, "disagree": 0}, "mean_difference": -0.225, "mean_absolute_difference_as_percent_of_the_mean_size": 14.7, "mean_absolute_difference_in_changes_between_members_as_percent_of_their_mean_size": 26.5}, "RPBE against r²SCAN+rVV10": {"on_each_member's_sign": {"agree": 2, "disagree": 0}, "on_each_pair's_order": {"agree": 1, "disagree": 0}, "mean_difference": -0.21, "mean_absolute_difference_as_percent_of_the_mean_size": 23.3, "mean_absolute_difference_in_changes_between_members_as_percent_of_their_mean_size": 41.9}}}, {"quantity": "the atom's binding energy in the deepest minimum that was found at the opening with the sheet's atoms in their places, from the free atom (positive where it binds), in eV", "methods_and_checks": ["Plane-wave PAW DFT in our DFT code, on a neutral, free-standing sheet. r²SCAN+rVV10 (in TaS₂ and NbS₂, rev-vdW-DF2) relaxed the minima and paths, which the learned potential PET-MAD-S 1.6 proposed, and the other functionals are single points at its structures. The barriers are unchecked, as we found no measured one for a metal's passage through a known opening. Against related measurements, mostly on supported sheets or bulk crystals, r²SCAN+rVV10 missed two of our marks. Taking a top under the free atom's energy plus 0.3 eV as passable, it gave 4 of 5 reported outcomes (3 of them inferred with DFT's help), but not the only one that was blocked, Au at bilayer silica. For K on graphene it gave a binding 46% (0.46 eV) stronger, and a height just over 7% lower, than those on graphite, against marks of 25% and 7%. It met our marks on 6 bond lengths in graphene's holes (1.2% off on average; 4 are EXAFS fits of N-doped carbon powders) and on adatoms' sites and magnetism (5 of 6 right, but not Co's site). The search can miss a lower path or minimum. A second one, with other random starts and twice the effort, moved 5 of 58 random cases' barriers by over 0.1 eV: one down by 0.4 eV (53%), and four up by 8 to 14%. Another learned potential led DFT to a barrier over 0.1 eV lower in 2 of 27 (by 4 to 5%), and to such a deeper minimum in 1 of 28 (by 7% of its binding). Cells about twice as large moved 10 barriers by 0.05 eV on average (1.5% of their mean, but 45% of the smallest), and their binding energies by up to 7%, though the cases that depend most on the k-mesh weren't among them. In 4 cases VASP, on the same structures, differed by up to 0.02 eV in the barrier (at most 8%) and up to 0.13 eV in the binding energy (29% of that one)."], "members": [{"member": "no defect", "note": "The finer k-mesh moved r²SCAN+rVV10's barrier from 0.71 to 0.86 eV, so it probably depends on the cell's size too.", "r²SCAN+rVV10": 1.6, "HSE06+rVV10": 1.37, "rev-vdW-DF2": 1.45, "RPBE": 0.82}, {"member": "one Se vacancy in the upper face", "r²SCAN+rVV10": 3.72, "HSE06+rVV10": 3.35, "rev-vdW-DF2": 3.08, "RPBE": 2.16}], "agreement": {"margin": 0.1, "all methods": {"on_each_member's_sign": {"agree": 2, "disagree": 0}, "on_each_pair's_order": {"agree": 1, "disagree": 0}}, "HSE06+rVV10 against r²SCAN+rVV10": {"on_each_member's_sign": {"agree": 2, "disagree": 0}, "on_each_pair's_order": {"agree": 1, "disagree": 0}, "mean_difference": -0.3, "mean_absolute_difference_as_percent_of_the_mean_size": 11.3, "mean_absolute_difference_in_changes_between_members_as_percent_of_their_mean_size": 6.6}, "rev-vdW-DF2 against r²SCAN+rVV10": {"on_each_member's_sign": {"agree": 2, "disagree": 0}, "on_each_pair's_order": {"agree": 1, "disagree": 0}, "mean_difference": -0.395, "mean_absolute_difference_as_percent_of_the_mean_size": 14.8, "mean_absolute_difference_in_changes_between_members_as_percent_of_their_mean_size": 23.1}, "RPBE against r²SCAN+rVV10": {"on_each_member's_sign": {"agree": 2, "disagree": 0}, "on_each_pair's_order": {"agree": 1, "disagree": 0}, "mean_difference": -1.17, "mean_absolute_difference_as_percent_of_the_mean_size": 44.0, "mean_absolute_difference_in_changes_between_members_as_percent_of_their_mean_size": 36.8}}}]}